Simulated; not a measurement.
{"formula": "TlAgSe2", "space_group": "P6_3/mcm", "property": "relaxed structure and ground state", "method": {"name": "rev-vdW-DF2", "program": "VASP 6.6.1", "in_general": "The crystal is relaxed with density functional theory in VASP, a plane-wave PAW code, using rev-vdW-DF2, a nonlocal van der Waals functional, with spin. DFT starts from a learned potential's guess (PET-MAD or PET-OMat) where that lies near the starting structure, and from the starting structure too where the guess goes far. A few collinear magnetic orders are tried wherever a moment survives, and the relaxation keeps the starting symmetry unless such an order lowers it. All this is at 0 K, for perfectly ordered crystals, without zero-point energy, spin–orbit coupling or a Hubbard U. VASP gives the energies, forces and stresses, and our own optimiser moves the atoms and the cell, with the stress corrected for the finite cutoff."}, "caution": "Some of these results are doubtful; see the notes after them.", "structure": {"cell": {"a": 10.233, "c": 7.52}, "sites": [["Tl", "2a", 0, 0, 0.25], ["Tl", "4c", "1/3", "2/3", 0.25], ["Ag", "6g", 0.2883, 0, 0.25], ["Se", "12i", 0.2008, 0.4016, 0]], "relaxed_in": "rev-vdW-DF2", "starting_structure": "a measured one from the Crystallography Open Database", "before_relaxation": {"space_group": "P-31m", "cell": {"a": 9.7, "c": 8.25}, "sites": [["Tl", "2e", 0, 0, 0.242], ["Tl", "4h", "1/3", "2/3", 0.242], ["Ag", "6k", 0.35, 0, 0.242], ["Se", "6i", 0.142, 0.858, 0], ["Se", "6j", 0.142, 0.858, 0.5]]}}, "values": {"volume_Å3_per_atom": 28.41, "density_g_per_cm3": 6.87, "formation_energy_eV_per_atom": 0.107, "band_gap_eV": 0.0, "magnetic_order": "none"}, "measured": ["The calculation began from the structure of COD 1509541 (Kristallografiya 10 199 1965)."], "notes_on_the_results": {"notes": ["Relaxed TlAgSe₂: space group P6_3/mcm, 24 atoms in the primitive cell, 28.41 Å³ per atom, 6.87 g/cm³", "The crystal began in space group P-31m with 24 atoms in the primitive cell, and ended within 0.03 Å of this higher symmetry.", "Neighbours: Tl1 has 3 Ag at 2.95 Å and 2 Tl at 3.76 Å. Tl2 has 6 Se at 3.01 Å and 3 Ag at 3.66 Å [TlSe₆ trigonal prism]. Ag has 4 Se at 2.59 Å and 3 Tl (1 at 2.95 and 2 at 3.66 Å) [AgSe₄, all to one side, with angles of 87, 93 and 174°]. Se has 2 Ag at 2.59 Å (134° apart) and 2 Tl at 3.01 Å.", "DFT ends in this structure both from the starting structure and from a learned potential's guess.", "Formation energy: 0.107 eV per atom, from hcp Tl (space group P6_3/mmc), fcc Ag (space group Fm-3m) and trigonal Se (space group P3_121).", "Magnetism: no moments. No lower state came from starting with parallel spins.", "Band gap (rev-vdW-DF2): none, so it is a metal. The density of states at the Fermi level, averaged over about 0.1 eV, is 0.64 per eV per atom."], "on_the_method": {"caveats": ["This structure dates from 1965 and is probably wrong: it has flat rings of six Se, and most of its Tl has no bond to Se."]}}, "run_times": {"this_calculation": ["The learned potential PET-MAD, first guess at the structure, which DFT may not use (24 atoms): 13 s on 4 vCPUs (AMD EPYC).", "VASP, rev-vdW-DF2 single point, 4 runs (24 atoms, light settings): from 96 s (12 k-points, spin-polarised) to 5.4 min (45 k-points, spin-polarised) on 32 vCPUs, summing to 11 min.", "The learned potential PET-OMat, finite-difference Hessian to precondition DFT's relaxation, 6 runs (24 atoms): 8 to 11 s each on 4 vCPUs (AMD EPYC), summing to 57 s.", "VASP, rev-vdW-DF2 relaxation, 6 runs (24 atoms): from 6.7 min (12 k-points, 4 steps) to 31 min (12 k-points, 24 steps) on 32 vCPUs, summing to 88 min.", "VASP, rev-vdW-DF2 single point with band energies (24 atoms, 81 k-points, bands at 44 k-points): 7.8 min on 32 vCPUs (AMD EPYC).", "Together these used 57 vCPU-hours."]}}